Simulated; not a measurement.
{"formula": "CaGaAl", "space_group": "P6_3mc", "property": "electric field gradients and quadrupole couplings", "method": {"name": "r²SCAN", "program": "dft", "known_error": "In our tests on 74 crystals, 83 quadrupole couplings of various elements lay typically 10% from the measured ones, and within 25% four times in five, though small ones can be far off."}, "notes": ["The gradients are for atoms at rest. Vzz is the tensor's principal value of largest size. A coupling is the size of eQVzz/h, for the isotope's tabulated quadrupole moment Q (Stone, IAEA, INDC(NDS)-0833, 2021)."], "caution": "Some of these results are doubtful; see the notes after them.", "structure": {"cell": {"a": 4.511, "c": 7.368}, "sites": [["Ca", "2a", 0, 0, 0], ["Ga", "2b", "1/3", "2/3", 0.1987], ["Al", "2b", "1/3", "2/3", 0.7846]], "relaxed_in": "r²SCAN", "starting_structure": "a calculated one from the Alexandria database"}, "values": {"sites": {"Ca": {"Vzz_1e21_V_per_m2": 0.1, "asymmetry": 0.0, "isotope": "43Ca", "quadrupole_coupling_size_MHz": 0.1, "highest_NQR_line_MHz": 0.021}, "Ga": {"Vzz_1e21_V_per_m2": 4.05, "asymmetry": 0.0, "isotope": "69Ga", "quadrupole_coupling_size_MHz": 16.7, "highest_NQR_line_MHz": 8.37}, "Al": {"Vzz_1e21_V_per_m2": 1.71, "asymmetry": 0.0, "Vzz_axis": "along c", "isotope": "27Al", "quadrupole_coupling_size_MHz": 6.04, "highest_NQR_line_MHz": 1.81}}}, "ground_state": {"method": "r²SCAN", "program": "dft", "energy_above_hull_meV_per_atom": 3, "magnetic_order": "none"}, "notes_on_the_results": {"notes": ["By Löwdin's projections, Al's p orbital along the axis of Vzz holds 0.67 electrons, and the two across it 0.76 each on average. These counts move charge from anions to cations, so they compare only between sites with like neighbours, and to about 0.03 electron. In our tests an imbalance of under 0.2 electron followed the gradient poorly.", "At Ca and Ga, a coarser mesh of k-points may change the gradient by up to a quarter, or by 0.04 × 10²¹ V/m² where it is small."]}, "run_times": {"this_property": ["r²SCAN single point with electric field gradients, 2 runs (6 atoms): 21 s (1,764 k-points) and 35 s (3,564 k-points) on 4 vCPUs (Intel Xeon).", "r²SCAN single point (6 atoms, 847 k-points): 10 s on 4 vCPUs (Intel Xeon).", "Together these used 4.4 vCPU-minutes."]}}